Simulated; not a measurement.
{"formula": "KAgSe2", "space_group": "C2/c", "property": "band gap", "method": {"name": "HSE06, without phonons or spin–orbit coupling, but for the values that name the coupling", "program": "dft", "known_error": "In our tests on 80 compounds of Cu or Ag, HSE06 missed the measured gap by 0.35 eV on average, and was usually too narrow."}, "notes": ["Coordinates of k are in the reciprocal axes of the conventional cell."], "structure": {"cell": {"a": 8.758, "b": 9.583, "c": 5.332, "beta": 108.51}, "sites": [["K", "4e", 0, 0.1437, 0.25], ["Ag", "4e", 0, 0.5454, 0.25], ["Se", "8f", 0.244, 0.3609, 0.1127]], "relaxed_in": "r²SCAN+rVV10", "starting_structure": "a calculated one from the Alexandria database"}, "values": {"band_gap_eV": 1.58, "gap_type": "indirect", "valence_top_at": "zone-boundary point k = (0.5, 0.5, −0.5)", "conduction_bottom_at": "zone-boundary point k = (0, 1, 0)", "least_direct_gap_eV": 1.75, "least_direct_gap_at": "zone-boundary point k = (0, 1, 0)", "band_gap_with_spin_orbit_eV": 1.56}, "ground_state": {"method": "r²SCAN+rVV10", "program": "dft", "energy_above_hull_meV_per_atom": 22, "band_gap_eV": 1.0, "magnetic_order": "none"}, "notes_on_the_results": {"notes": ["The gap with spin–orbit coupling is HSE06's, less the 0.02 eV that the coupling takes from the gap in r²SCAN on this structure."]}, "run_times": {"this_property": ["HSE06 single point with band energies (8 atoms, 75 k-points, bands at 4 k-points): 34 s on 16 vCPUs (Intel Xeon).", "r²SCAN single point, 2 runs (8 atoms): 6 s (45 k-points) and 10 s (175 k-points) on 4 vCPUs (Intel Xeon).", "r²SCAN single point with band energies, 2 runs (8 atoms, 45 k-points): 7 s (bands at 14 k-points) and 14 s (bands at 107 k-points) on 4 vCPUs (Intel Xeon).", "r²SCAN+SOC single point with band energies (8 atoms, 45 k-points, with a search for the band edges over many further k-points): 11 s on 16 vCPUs (Intel Xeon).", "Together these used 14 vCPU-minutes.", "Of these, the runs added for a study of the band edges with spin–orbit coupling (methods run: r²SCAN, r²SCAN+SOC) used 5.4 vCPU-minutes.", "A calculation may also rest on runs that weren't added for it."]}}